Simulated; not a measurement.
{"formula": "Cr2Rh3Ir4", "space_group": "C2/m", "property": "Mössbauer parameters", "of": {"nucleus": "193Ir"}, "method": {"name": "r²SCAN", "program": "dft", "known_error": "These runs use the DFT code's usual PAW data, as the ground state did."}, "notes": ["The hyperfine field rests on the calculated magnetic order, leaves out its orbital and dipolar parts, which can be as large, and isn't given as a value. It has hardly been tested at this nucleus, and may be several times off.", "Spin–orbit coupling is left out, which can move the gradients at and beside Ir. In our tests it moved some heavy elements' by next to nothing, and Bi's in Bi₂Se₃ by over half.", "The gradients are those of the magnetic state, whose order, uneven filling of the orbitals or slight distortion can give a site a gradient or an asymmetry that the structure's symmetry forbids.", "The remaining notes are on the crystal's structure and ground state.", "r²SCAN puts the magnetic metals Cr, Fe and Co too low in energy beside many of their compounds, so one that has been made can seem unstable, most of all where that element is among its competing phases.", "r²SCAN can give a metal moments that are too large, or that the real one lacks, and can choose the wrong order."], "values": {"sites": {"Ir1": {"isomer_shift_mm_per_s": 0.79, "quadrupole_splitting_mm_per_s": -0.38, "Vzz_1e21_V_per_m2": -2.36, "asymmetry": 0.53, "Vzz_axis": "at 37° to its shortest bond (to Ir)", "contact_hyperfine_field_T": null}, "Ir2": {"isomer_shift_mm_per_s": 0.81, "quadrupole_splitting_mm_per_s": 0.72, "Vzz_1e21_V_per_m2": 4.64, "asymmetry": 0.06, "Vzz_axis": "at 49° to its shortest bond (to Cr)", "contact_hyperfine_field_T": null}}, "mean_isomer_shift_mm_per_s": 0.8}, "structure": {"cell": {"a": 8.493, "b": 3.81, "c": 8.065, "beta": 108.51}, "sites": [["Cr", "4i", 0.3349, 0, 0.7812], ["Rh", "2a", 0, 0, 0], ["Rh", "4i", 0.3314, 0, 0.4454], ["Ir", "4i", 0.0029, 0, 0.6669], ["Ir", "4i", 0.3357, 0, 0.1111]], "relaxed_in": "r²SCAN", "starting_structure": "a calculated one from the Alexandria database"}, "ground_state": {"method": "r²SCAN", "program": "dft", "energy_above_hull_meV_per_atom": 50, "magnetic_order": "antiferromagnetic"}, "notes_on_the_results": {"notes": ["The parameters are for atoms at rest. Velocities are for the γ ray of 73 keV. The splitting has the sign of eQVzz, for the ground level's tabulated quadrupole moment Q of +751 mb (Stone, IAEA, INDC(NDS)-0833, 2021). A site's number counts its element's sites in the structure's order.", "At Ir1 the calculation gives a contact hyperfine field of size 12.6 T.", "At Ir2 the calculation gives a contact hyperfine field of size 10.9 T.", "By Löwdin's projections in the DFT code, Ir1's d orbitals hold 7.87 electrons, and dxy + dx²−y² − (dxz + dyz)/2 − dz² is +0.05, with z along the axis of Vzz; Ir2's d orbitals hold 7.88 electrons, and dxy + dx²−y² − (dxz + dyz)/2 − dz² is −0.07, with z along the axis of Vzz. These counts move charge from anions to cations, so they compare only between sites with like neighbours, and to about 0.03 electron. A positive imbalance makes Vzz more positive, but uneven p orbitals, which aren't counted, often outweigh it.", "The isomer shift is against Ir metal, from the density at the nucleus by a straight line that is fitted to the measured shifts of 7 sites. So few sites make the known error itself unsure, and five of them are complex ions, which we calculated in salts of our own choice."]}, "run_times": {"this_property": ["r²SCAN single point with electric field gradients (18 atoms, 784 k-points, spin-polarised): 3.0 min on 16 vCPUs (Intel Xeon).", "r²SCAN single point with electric field gradients on a coarser k-mesh as a check (18 atoms, 350 k-points, spin-polarised): 56 s on 16 vCPUs (Intel Xeon).", "r²SCAN single point (18 atoms, 350 k-points, spin-polarised): 41 s on 16 vCPUs (AMD EPYC).", "Together these used 74 vCPU-minutes."]}}